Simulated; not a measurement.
{"fragment": "Ru", "formula": "Ru", "covered_by": "I*, 6 in the cell, or 5.9 a nm²", "face": "Ru(0001)", "about": "Part of a network of reactions for the thermal atomic layer deposition of Ru on itself. The slab was cut from the crystal at rev-vdW-DF2's lattice (a = 2.711, c = 4.276 Å), and is 6.4 Å thick, with its lowest 50% of atoms held. In rev-vdW-DF2's tests of this slab with Cl, CO and an adatom, a finer k-mesh than the energies' moved an energy of adsorption by up to 0.01 eV (0.5%), a wider cell (where the site was the same) by 0.01 eV (0.6%), and more held layers by 0.07 eV (3.3%), where the percentages are of those energies' mean size.", "method": "Plane-wave PAW DFT in our DFT code. rev-vdW-DF2 made the structures and vibrations, from starts that learned potentials proposed, and r²SCAN+rVV10, optB88-vdW and RPBE are single points on those structures. optB88-vdW is close kin to rev-vdW-DF2, so their agreement shows little. RPBE has no dispersion, so it binds large fragments too weakly, to the slab and to each other. A star marks what is adsorbed. Energies are electronic, with no zero-point energy unless they say so. PET-MAD ran with D3 dispersion. The slab is Ru64, with its lowest 32 atoms held, in a cell of 1.02 nm² by 22.5 Å, with a dipole correction. Its k-mesh is 2×2 shifted for structures and 3×3 shifted for energies, which are extrapolated from a Gaussian smearing of 0.2 eV. Each energy had a search for lower electronic states. rev-vdW-DF2's also tested for a magnet, and the other methods have spin only where it found one. In a bond or a structure the slab's atoms are marked (s) and the layer's (l), and z is from the slab's highest atom under the layer alone. Atoms count as bonded within 1.22 times the sum of their covalent radii plus 0.1 Å, and hollows of different stacking aren't told apart. Wavenumbers are with the slab held still, so by the reduced mass the stretch of a bond to one of its atoms is too low, by up to about half where that atom is much the lighter. The layer is held still too, so the stretch of a heavy atom's bond to one of its light atoms can be several times too low. The layer's copies are spectators, and whatever the equation names is added to them. Every structure has that same count, which stay whole on the slab but are arranged anew, and its energy is taken against the layer alone, as its own search arranged it, which needn't be the lowest way. What is added can squeeze the spectators into the rest of a small cell, which can cost more than on a wide face at this coverage. Only a metal atom that is added, bare or in a complex, may bond to spectators, and not if one of its ligands is their like. Any other bond to one counts as another species, and so as another step. Whether such a layer would form, or last at a process's temperature, isn't tested here.", "the_layer_alone_in_rev-vdW-DF2": {"copies_by_their_bonds": {"I to 3 Ru": 6}}, "known_errors": ["Against 9 binding energies of H, O and small molecules on Ru, Rh and Ir, derived from measurements, the mean absolute error was 0.33 eV (29% of the mean size) in rev-vdW-DF2, 0.49 (43%) in r²SCAN+rVV10, 0.33 (29%) in optB88-vdW and 0.29 (25%) in RPBE. In rev-vdW-DF2, all of them were too strong. RPBE's error is mostly that of NH₃ and two alkanes, which it binds too weakly or not at all. In rev-vdW-DF2, 7 differences between them of over 0.2 eV (0.61 on average) were 25% off, and 100% had the right sign. So rev-vdW-DF2 missed our pass mark (0.2 eV and 25%, with differences under 50% off and 85% right in sign). Trends between faces are barely tested. No measured case had a halogen, a precursor or a large ligand, or was on Mo or a compound.", "That check is of clean faces. Among spectators only two values were checked, water's binding among O on Ru and CO's barrier to burning among O on Rh (with 0.44 of a layer, against the measured 0.5), and the mean absolute error was 0.18 eV (20% of the mean size) in rev-vdW-DF2, 0.33 (37%) in r²SCAN+rVV10, 0.18 (21%) in optB88-vdW and 0.27 (30%) in RPBE. These are too few for a pass.", "A lower arrangement may exist. A fragment that is no step's reactant has seldom had such a start.", "Of 161 random states and tops on covered faces, a search twice as long from another seed found one lower by over 0.1 eV for 29 (18%), by 1.12 eV at most, and only a higher one for 25. It found one for 1 of the 2 that had none.", "In 14 random cases with no spin in the narrower cells, VASP's r²SCAN+rVV10 gave the saddles' heights over their two ends within 0.008 eV of this program's on average (1.0% of their mean size), and 0.04 eV at worst."], "search": "The learned potential PET-MAD relaxed 72 starts, and then 48 changes to the lowest. Another learned potential relaxed the lowest again. DFT relaxed 5 of the proposed structures.", "reaction": "Ru(solid) → Ru*", "its_energy_eV": {"covered": {"rev-vdW-DF2": 1.51, "r²SCAN+rVV10": 1.52, "optB88-vdW": 1.41, "RPBE": 1.4, "range": "0.12 eV, 8% of their mean size (0.11 eV without RPBE)", "signs": "agree"}, "clean": {"rev-vdW-DF2": 1.34, "r²SCAN+rVV10": 1.37, "optB88-vdW": 1.26, "RPBE": 1.24}}, "rise_from_the_clean_face_eV": {"rev-vdW-DF2": 0.17, "r²SCAN+rVV10": 0.15, "optB88-vdW": 0.15, "RPBE": 0.17, "range": "0.02 eV, 13% of their mean size (0.02 eV without RPBE)", "signs": "agree"}, "in_rev-vdW-DF2": {"bonded": "Ru to 4 Ru; Ru to a spectator's I (×2)", "bonded_on_the_clean_face": "Ru to 3 Ru", "bonds_to_the_slab_Å": {"Ru1–Ru(s)": [2.33, 2.38, 2.93, 2.96]}, "bader_charge_e": 0.11, "work_function_eV": {"the_layer_alone": 4.43, "with_it": 4.45}, "wavenumbers_cm-1": "118 184 203", "to_the_nearest_spectators_Å": ["Ru1–I(l) 2.59", "Ru1–I(l) 2.62", "Ru1–I(l) 3.46"], "structure_Å": "Ru1 0.00 0.00 1.81; Ru(s) -0.79 -1.30 -0.02; Ru(s) -2.07 1.16 0.05; Ru(s) 2.02 -1.23 0.08; Ru(s) 0.72 1.30 0.02; I(l) 1.85 -1.49 2.84; I(l) -1.98 1.43 2.77; I(l) -2.50 -2.34 2.31"}, "run_times": ["a search for a fragment's layers with the learned potential PET-MAD (74 atoms): 681 s on 16 vCPUs (AMD EPYC).", "anneals by molecular dynamics, and relaxations with a learned potential, and not DFT (70 atoms): 118 s on one shared H100.", "relaxations with a learned potential, and not DFT, 2 runs (70 to 71 atoms): 1 s each on one shared H100.", "rev-vdW-DF2 relaxation of a slab in our DFT code, 9 runs (70 to 71 atoms): 32 to 216 s each on 16 vCPUs (AMD EPYC, Intel Xeon).", "rev-vdW-DF2 single point on a slab in our DFT code, with a search for lower electronic states, 3 runs (70 to 71 atoms): 19 to 229 s each on 16 vCPUs (AMD EPYC).", "a search for a fragment's poses with the learned potential PET-MAD (65 atoms): 34 s on 16 vCPUs (AMD EPYC).", "a search for a fragment's poses among spectators with the learned potential PET-MAD (71 atoms): 277 s on 16 vCPUs (Intel Xeon).", "r²SCAN+rVV10 single point on a slab in our DFT code, with a search for lower electronic states, 2 runs (70 to 71 atoms): 115 to 175 s each on 16 vCPUs (AMD EPYC).", "optB88-vdW single point on a slab in our DFT code, with a search for lower electronic states, 2 runs (70 to 71 atoms): 55 to 100 s each on 16 vCPUs (AMD EPYC).", "RPBE single point on a slab in our DFT code, with a search for lower electronic states, 2 runs (70 to 71 atoms): 35 to 43 s each on 16 vCPUs (AMD EPYC).", "rev-vdW-DF2 force constants of an adsorbate by finite differences in our DFT code (71 atoms): 346 s on 16 vCPUs (Intel Xeon)."]}